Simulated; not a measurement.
{"formula": "Pb2Ir2O7", "space_group": "Fd-3m", "property": "band gap", "method": {"name": "HSE06, without phonons or spin–orbit coupling, but for the values that name the coupling", "program": "dft", "known_error": "We have no test on such crystals, and in our tests on nine compounds of Pd, Pt or Ir without moments, none an oxide, fluoride or chloride, HSE06 missed the measured gap by 0.3 eV on average, either way."}, "notes": ["In our tests on eight semiconductors of Ru or Ir, HSE06's gaps were 0.3 eV wider than measured on average, and r²SCAN's were the nearer in six.", "The change that spin–orbit coupling makes to the gap is from HSE06 made self-consistent with it."], "structure": {"origin_choice": 2, "cell": {"a": 10.273}, "sites": [["Pb", "16c", 0, 0, 0], ["Ir", "16d", 0.5, 0.5, 0.5], ["O", "8a", 0.125, 0.125, 0.125], ["O", "48f", 0.4207, 0.125, 0.125]], "relaxed_in": "r²SCAN", "starting_structure": "a calculated one from the Alexandria database"}, "values": {"band_gap_eV": 0.51, "gap_type": "indirect", "valence_top_at": "X", "conduction_bottom_at": "Γ", "least_direct_gap_eV": 0.79, "least_direct_gap_at": "L", "band_gap_with_spin_orbit_eV": 0.37, "least_direct_gap_with_spin_orbit_eV": 0.6}, "ground_state": {"method": "r²SCAN", "program": "dft", "energy_above_hull_meV_per_atom": 0, "band_gap_eV": 0.22, "band_gap_with_spin_orbit_eV": 0.25, "magnetic_order": "none"}, "notes_on_the_results": {"notes": ["The coupling changes the ground state's gap by at most a third, and on average narrows its direct gaps by under a third of the least one, so the bands are taken not to be inverted by it."]}, "run_times": {"this_property": ["HSE06 single point with band energies, 2 runs (22 atoms, 4×4×4 k-mesh): 47 s (bands at 1 k-point) and 52 s (bands at 3 k-points) on 16 vCPUs (Intel Xeon).", "HSE06 single point (22 atoms, 4×4×4 k-mesh): 71 s on 16 vCPUs (Intel Xeon).", "HSE06+SOC single point with band energies, 2 runs (22 atoms, 4×4×4 k-mesh): 5.3 min (bands at 1 k-point) and 5.3 min (bands at 3 k-points) on 32 vCPUs (Intel Xeon).", "Together these used 6.4 vCPU-hours."]}}